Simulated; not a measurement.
{"formula": "La6RhZn2", "space_group": "P-62m", "property": "magnetic ground state among collinear orders", "method": {"name": "r²SCAN", "program": "dft", "known_error": "On metals with no moment on V to Ni or in an f shell in our tests, it told rightly whether a magnet has a net moment or is an antiferromagnet in 4 of 7, gave moments to 7 of 18 that have no magnetic order, and made weak magnets' moments several times too large. Its competing phases and elements may have used any of our builds. Put on one zero, their energies agreed within 0.13 meV per atom in nine of ten, but about one magnetic run in fifty ended in another state."}, "notes": ["The moments are spins alone, and a site's is that within a sphere whose radius is about 0.4 of its atom's shortest bond.", "A label such as La1 counts that element's sites, in the structure's order."], "caution": "Some of these results are doubtful; see the notes after them.", "structure": {"cell": {"a": 8.825, "c": 3.887}, "sites": [["La", "3f", 0.4103, 0, 0], ["La", "3g", 0.7568, 0, 0.5], ["Rh", "1a", 0, 0, 0], ["Zn", "2d", "1/3", "2/3", 0.5]], "relaxed_in": "r²SCAN", "starting_structure": "a calculated one from the Alexandria database"}, "values": {"magnetic_order": "ferromagnetic", "kind_of_order_is_decided_in_this_method": false, "net_moment_μB_per_formula_unit": 0.34, "magnetisation_T": 0.015, "site_moments_μB": {"La1": [0.05, -0.01], "La2": [0.09, -0.01], "Zn": -0.03}, "spin_polarisation_at_fermi_level_percent": -14, "list_of_orders": [{"order": "parallel spins", "energy_meV_per_magnetic_atom": -6.4}, {"order": "no moments", "energy_meV_per_magnetic_atom": 0}]}, "ground_state": {"method": "r²SCAN", "program": "dft", "energy_above_hull_meV_per_atom": 47}, "notes_on_the_results": {"notes": ["By their coarse meshes of k-points, the list's energies can be several meV off.", "The polarisation is averaged over about 0.1 eV, and is negative since it favours the minority spin.", "The magnetic order is undecided, since the lowest states are too close to rank with confidence. One of them has a net moment of 0.9 μB per formula unit, and the values are for another. DFT often gives a metal weak moments that the real one lacks, so this one's may not be real.", "No state is clearly lower than this one, of those found from eight collinear starts. The list's distances and energies, per magnetic atom, are from rougher runs with fewer k-points, on the structure relaxed from parallel spins. With the full k-points, and relaxed only where that promised a gain, the best other state lies 5.2 meV per magnetic atom higher. One rougher run, whose opposed spins are slight within the atomic spheres, ended 2.1 meV per magnetic atom above parallel spins, and isn't counted among the other states. So parallel spins may lead by less or not at all. The atoms that count as magnetic here are half of the La."]}}